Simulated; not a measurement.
{"formula": "Na2CdGe2S6", "space_group": "Cc", "property": "relaxed structure and ground state", "method": {"name": "PBEsol", "program": "dft", "in_general": "The crystal is relaxed with density functional theory in a plane-wave PAW code, using PBEsol, a GGA functional, with spin. DFT starts from a learned potential's guess (PET-MAD or PET-OMat) where that lies near the starting structure, and from the starting structure too where the guess goes far. A few collinear magnetic orders are tried wherever a moment survives, and the relaxation keeps the starting symmetry unless such an order lowers it. All this is at 0 K, for perfectly ordered crystals, without zero-point energy, spin–orbit coupling, a Hubbard U or long-range dispersion forces."}, "structure": {"cell": {"a": 7.306, "b": 12.636, "c": 11.546, "beta": 99.15}, "sites": [["Na", "4a", 0, 0.0092, 0], ["Na", "4a", 0.106, 0.2989, 0.6363], ["Cd", "4a", 0.1685, 0.2492, 0.2924], ["Ge", "4a", 0.0438, 0.6387, 0.515], ["Ge", "4a", 0.3591, 0.0235, 0.7661], ["S", "4a", 0.0953, 0.0554, 0.2746], ["S", "4a", 0.1177, 0.4317, 0.8486], ["S", "4a", 0.3063, 0.3442, 0.1344], ["S", "4a", 0.351, 0.1875, 0.8204], ["S", "4a", 0.3712, 0.2813, 0.4877], ["S", "4a", 0.3903, -0.0022, 0.5752]], "relaxed_in": "PBEsol", "starting_structure": "a measured one from the Crystallography Open Database", "before_relaxation": {"space_group": "Cc", "cell": {"a": 7.312, "b": 12.672, "c": 11.528, "beta": 98.87}, "sites": [["Na", "4a", 0, 0.0115, 0], ["Na", "4a", 0.1003, 0.3, 0.6318], ["Cd", "4a", 0.1667, 0.2487, 0.2923], ["Ge", "4a", 0.0409, 0.6372, 0.5148], ["Ge", "4a", 0.3569, 0.0246, 0.7662], ["S", "4a", 0.0958, 0.0547, 0.2756], ["S", "4a", 0.1126, 0.4341, 0.8487], ["S", "4a", 0.3017, 0.3436, 0.1314], ["S", "4a", 0.3496, 0.1869, 0.8219], ["S", "4a", 0.3713, 0.2794, 0.4874], ["S", "4a", 0.3872, 0.0006, 0.5772]]}}, "values": {"volume_Å3_per_atom": 23.92, "density_g_per_cm3": 3.13, "formation_energy_eV_per_atom": -0.687, "band_gap_eV": 2.22, "least_direct_gap_eV": 2.22, "magnetic_order": "none"}, "measured": ["Measured at an unlisted temperature: a = 7.312 Å, b = 12.672 Å, c = 11.528 Å and β = 98.87° (Li et al., Dalton Transactions, 2017; COD 7041835). The relaxed volume is 0.3% smaller. In the measured cell, the relaxed fractional coordinates put every atom within 0.06 Å of its measured place."], "notes_on_the_results": {"notes": ["Relaxed Na₂CdGe₂S₆: space group Cc, 22 atoms in the primitive cell, 23.92 Å³ per atom, 3.13 g/cm³", "Neighbours: Na1 has 6 S at 2.81 to 3.20 Å. Na2 has 5 S at 2.79 to 2.99 Å. Cd has 4 S (1 at 2.51, 2 at 2.52 and 1 at 2.53 Å) [CdS₄ tetrahedron, angles 98 to 121°]. Ge1 and Ge2 have 4 S at 2.17 to 2.29 Å [GeS₄ tetrahedron, angles 97 to 116°]. S1 and S3 have 1 Ge at 2.19 Å, 1 Cd at 2.51 to 2.52 Å (Ge–S–Cd 95 to 106°) and 2 Na at 2.84 to 3.19 Å. S2 and S6 have 2 Ge at 2.26 to 2.29 Å (105 to 108° apart) and 2 Na at 2.85 to 3.20 Å. S4 has 1 Ge at 2.17 Å, 1 Cd at 2.52 Å (Ge–S–Cd 101°) and 1 Na at 2.91 Å. S5 has 1 Ge at 2.19 Å, 1 Cd at 2.53 Å and 2 Na at 2.79 and 2.81 Å. The shortest Cd–Ge distance is 3.49 Å, Ge–Ge 3.61 Å, Na–Ge 3.73 Å and Na–Cd 3.96 Å.", "Formation energy: −0.687 eV per atom, from bcc Na (space group Im-3m), hcp Cd (space group P6_3/mmc), Ge (space group Fd-3m) and orthorhombic S₈ (space group Fddd).", "Magnetism: no moments survive from a start with parallel spins.", "Band gap (PBEsol): 2.22 eV, direct, at Γ."]}, "run_times": {"this_calculation": ["The learned potential PET-MAD, first guess at the structure, which DFT may not use (22 atoms): 12 s on 4 vCPUs (AMD EPYC).", "PBEsol single point, 2 runs (22 atoms): 19 s (24 k-points, spin-polarised) and 1.7 min (75 k-points) on 4 vCPUs.", "PBEsol relaxation (22 atoms, 24 k-points, 7 steps): 15 s on 16 vCPUs (Intel Xeon).", "PBEsol single point with band energies (22 atoms, 24 k-points, bands at 76 k-points): 16 s on 16 vCPUs (AMD EPYC).", "PBEsol single point with band energies (22 atoms, 24 k-points, bands at 5 k-points): 53 s on 4 vCPUs (Intel Xeon).", "Together these used 21 vCPU-minutes."]}}